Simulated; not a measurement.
{"formula": "LiTaTeO6", "space_group": "R3", "property": "band gap", "method": {"name": "HSE06, without phonons or spin–orbit coupling, but for the values that name the coupling", "program": "dft"}, "notes": ["HSE06's band edges were sought on its k-mesh, at points where the ground state's bands lie at or near their edges, and where its own levels pointed to a narrower gap. So a place that symmetry doesn't fix is usually taken from those bands, and is only rough.", "The change that spin–orbit coupling makes to the gap is from HSE06 made self-consistent with it.", "Coordinates of k are in the reciprocal axes of the conventional cell."], "structure": {"cell": {"a": 5.124, "c": 13.428}, "sites": [["Li", "3a", 0, 0, 0], ["Ta", "3a", 0, 0, 0.28], ["Te", "3a", 0, 0, 0.7807], ["O", "9b", 0.0137, 0.4064, 0.536], ["O", "9b", 0.0458, 0.7065, 0.3691]], "relaxed_in": "r²SCAN", "starting_structure": "a calculated one, made by putting other elements into a structure from the Materials Project or the Crystallography Open Database and relaxing it with the learned potential PET-OMat"}, "values": {"band_gap_eV": 4.3, "gap_type": "indirect", "valence_top_at": "near k = (0.09, 0.05, 0.17)", "conduction_bottom_at": "zone-boundary point k = (0, 0.5, 1)", "least_direct_gap_eV": 4.61, "least_direct_gap_at": "zone-boundary point k = (0, 0.5, 1)", "band_gap_with_spin_orbit_eV": 4.3, "least_direct_gap_with_spin_orbit_eV": 4.62}, "ground_state": {"method": "r²SCAN", "program": "dft", "energy_above_hull_meV_per_atom": 0, "band_gap_eV": 3.24, "band_gap_with_spin_orbit_eV": 3.24, "magnetic_order": "none"}, "notes_on_the_results": {"on_the_method": {"known_error": "In our tests on 35 oxides of early transition metals to which it gave over 4 eV, HSE06's gap was always wider than the measured one, mostly an edge of absorption, by 1.0 eV on average."}}, "run_times": {"this_property": ["HSE06 single point with band energies, 2 runs (9 atoms): 8 s (50 k-points, bands at 2 k-points) and 12 s (4×4×4 k-mesh, bands at 1 k-point) on 16 vCPUs (AMD EPYC).", "HSE06+SOC single point with band energies (9 atoms, 50 k-points, bands at 2 k-points): 64 s on 16 vCPUs (AMD EPYC).", "Together these used 22 vCPU-minutes."]}}